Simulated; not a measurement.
{"formula": "Ca2SiS4", "space_group": "Pnma", "property": "band gap's change with temperature", "method": {"name": "the non-adiabatic theory of Allen, Heine and Cardona, with r²SCAN's electrons and harmonic phonons from displaced atoms in a supercell, and a learned potential's thermal expansion", "program": "VASP 6.6.1, with our DFT code for the Born charges, the electronic permittivity and the expansion's effect on the gap; UPET 0.3.1 for the learned potentials; phonopy 4.13.0 to test the phonons; and our own scripts for the force constants, the longest polar waves, Fröhlich's estimate and the expansion", "known_error": "In our tests on tetrahedral group IV, III–V and II–VI semiconductors, 12 slopes near 300 K were typically 12% off measurement, mostly too gentle, and 15 zero-point shifts 40% off (most against the values in Miglio et al., arXiv:2011.12765), mostly too large in size, but other crystals may err far more: in LiH the method missed nearly all of the gap's measured fall from 0 to 300 K."}, "notes": ["Each shift, and each change of the cell, is from the static crystal, whose atoms are at rest. A band edge's shift is positive upward in energy. The edges' wave vectors are the ground state's, and a real or warm crystal may order its valleys otherwise. Excitons, spin–orbit coupling and the phonons' anharmonicity are left out.", "The thermal expansion is by the quasi-harmonic approximation to first order, in the learned potential PET-OMAD, on a structure that the potential relaxed and DFT didn't. Its strains are put on the cell that is given, and DFT gives their effect on the gap.", "Such potentials' expansions are typically 10 to 20% off measurement, and sometimes far more, and they often err on which axis expands more.", "The phonons were calculated in one supercell, of 56 atoms and with one wave vector for its electrons, and interpolated to a mesh of 6×10×18, with a correction for longer polar waves.", "A broadening of the levels by 20 meV leaves the polar phonons' part of the slope unsure by about 20%, and usually too steep.", "Fröhlich's binding, αħω, is what the field of the polar phonons alone would give a carrier at its band edge, and is only for comparison. Its mass is the square of the mean of √m over directions and over the edge's bands, a polar phonon's energy from the edge.", "A band edge's k is in the reciprocal vectors of the cell that is given.", "The gap at 300 K is the ground state's gap plus the shift, so it has that gap's error.", "The remaining notes are on the crystal's structure and ground state.", "The gap in r²SCAN is typically 20 to 30% too narrow, by our tests."], "caution": "The crystal's structure or ground state is in some doubt; see the notes after the results.", "structure": {"cell": {"a": 13.585, "b": 8.19, "c": 6.218}, "sites": [["Ca", "4a", 0, 0, 0], ["Ca", "4c", 0.227, 0.25, 0.4828], ["Si", "4c", 0.4067, 0.25, 0.9055], ["S", "4c", 0.0532, 0.25, 0.7223], ["S", "4c", 0.4074, 0.25, 0.2455], ["S", "8d", 0.167, 0.5438, 0.2688]], "relaxed_in": "r²SCAN", "starting_structure": "a calculated one from the Materials Project"}, "values": {"slope_at_300_K_meV_per_K": -0.72, "zero_point_shift_meV": -259, "shift_at_300_K_meV": -390, "change_from_0_to_300_K_meV": -131, "band_gap_at_300_K_in_r²SCAN_eV": 3.15, "by_vibrations_at_a_fixed_lattice": {"slope_at_300_K_meV_per_K": -0.7, "zero_point_shift_meV": -257, "shift_at_300_K_meV": -383}, "by_thermal_expansion": {"slope_at_300_K_meV_per_K": -0.02, "zero_point_shift_meV": -2, "shift_at_300_K_meV": -7}, "valence_edge_at_a_fixed_lattice": {"at": "a point near k = (0, 0, 0.45)", "slope_at_300_K_meV_per_K": 0.42, "zero_point_shift_meV": 143, "shift_at_300_K_meV": 222}, "conduction_edge_at_a_fixed_lattice": {"at": "a point near k = (0, 0, 0.45)", "slope_at_300_K_meV_per_K": -0.28, "zero_point_shift_meV": -114, "shift_at_300_K_meV": -161}, "frohlich_coupling": {"hole": 3.3, "electron": 2.6}, "frohlich_binding_meV": {"hole": 134, "electron": 104}, "frohlich_mass_m_e": {"hole": 2.3, "electron": 1.4}, "mean_electronic_permittivity": 4.1, "mean_static_permittivity": 7.8, "mean_polar_phonon_meV": 40, "mean_phonon_meV": 30, "rms_displacement_along_one_axis_pm": {"Si": {"0 K": 4.9, "300 K": 9.7}, "S": {"0 K": 5.6, "300 K": 11.1}, "Ca": {"0 K": 5.6, "300 K": 11.9}}, "volume_change_in_a_learned_potential_percent": {"0 K": 0.7, "300 K": 1.46}, "axes_change_at_300_K_in_a_learned_potential_percent": {"a": 0.54, "b": 0.26, "c": 0.65}}, "ground_state": {"method": "r²SCAN", "program": "our DFT code", "energy_above_hull_meV_per_atom": 0, "band_gap_eV": 3.54, "magnetic_order": "none"}, "notes_on_the_results": {"notes": ["A second learned potential, PET-MAD, gives its own expansion, likewise of a structure that it relaxed, which moves the gap by 0 meV at 0 K and +2 meV at 300 K, with a slope of +0.007 meV/K.", "Halving that mesh moves the shifts at 0 and 300 K by 5 and 2 meV, and the slope by 0.02 meV/K.", "In VASP's runs for the vibrations, the gap between the wave vectors of the ground state's edges is 3.56 eV before any shift.", "The remaining notes are on the crystal's structure and ground state.", "Learned potentials relaxed some other structures of this formula and put them higher, and DFT didn't calculate them, so one may still be lower."]}, "run_times": {"this_property": ["Our DFT code, r²SCAN single point (28 atoms, 18 k-points): 15 s on 4 vCPUs (Intel Xeon 6975P-C).", "Our DFT code, r²SCAN DFPT permittivity and Born charges with their ground state (28 atoms, 18 k-points, further k-points of its own for the field's response): 26 s on 16 vCPUs (AMD EPYC).", "The learned potential PET-OMAD, relaxation, and quasi-harmonic phonons in supercells (28-atom unit cell): 6.8 min on 4 vCPUs (AMD EPYC).", "Our DFT code, r²SCAN single point, 7 runs (28 atoms, 60 k-points): 9 to 15 s each on 16 vCPUs (AMD EPYC), summing to 82 s.", "Our DFT code, r²SCAN single point with band energies, 7 runs (28 atoms, 18 k-points, bands at 35 k-points): 15 to 24 s each on 16 vCPUs, summing to 2.2 min.", "The learned potential PET-MAD, relaxation, and quasi-harmonic phonons in supercells (28-atom unit cell): 13 min on 4 vCPUs (AMD EPYC).", "Our DFT code, r²SCAN single point with band energies (28 atoms, 18 k-points, bands at 1 k-point): 18 s on 4 vCPUs (AMD EPYC).", "Our DFT code, r²SCAN single point with band energies (28 atoms, 18 k-points, bands at 7 k-points): 14 s on 16 vCPUs (AMD EPYC)."]}}